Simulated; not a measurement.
{"formula": "Zr6AgTe2", "space_group": "P-62m", "property": "optical response and colour of a metal", "method": {"name": "r²SCAN", "program": "dft", "known_error": "In our tests on 21 metals, its reflectance near 633 nm missed the measured one by 4 percentage points in the median, but by 19 to 28 in copper, TiN and AuAl₂, and in an earlier test by 38 in VN."}, "notes": ["The spectrum is that of independent particles, without local fields or spin–orbit coupling. The free electrons' damping isn't calculated, but taken as 0.1 eV. The transitions between bands are smeared by 0.1 eV, and their lifetimes, which would smooth peaks and dips, are left out.", "A reflectance is a flat surface's at normal incidence, and the colour is that of its mirror reflection in daylight. They and ε are means over polarisations. The film is free-standing and has that mean ε, and the sunlight is AM1.5G. The sphere is far smaller than the wavelength, and a value for a range is a mean over photon energy.", "The lowest plasmon is taken as the first energy at which ε₁ rises through zero with an ε₂ under 2, or under 5 if that zero is sharp. The strongest peak of energy loss can lie far higher. Over 8 eV ε₁ often grazes zero, so the plasmon can be many eV wide, and another zero could have counted. Its energy hasn't been tested against measurement."], "structure": {"cell": {"a": 7.731, "c": 3.873}, "sites": [["Zr", "3f", 0.4127, 0, 0], ["Zr", "3g", 0.7488, 0, 0.5], ["Ag", "1a", 0, 0, 0], ["Te", "2d", "1/3", "2/3", 0.5]], "relaxed_in": "r²SCAN", "starting_structure": "a calculated one from the Open Quantum Materials Database"}, "values": {"unscreened_plasma_energy_of_free_electrons_eV": 2.06, "least_unscreened_plasma_energy_over_polarisations_eV": 1.06, "polarisation_of_plasmon_and_onset": "along c", "lowest_plasmon_eV": 16.89, "interband_onset_eV": null, "reflectance_percent": {"450 nm": 50, "550 nm": 55, "633 nm": 54, "650 nm": 55}, "permittivity_at_633_nm": {"ε1": 1.2, "ε2": 21}, "interband_ε2": {"0.5 eV": 60, "0.75 eV": 45, "1 eV": 45, "1.25 eV": 35, "1.5 eV": 27, "2 eV": 21, "3 eV": 13, "5 eV": 8.2}, "colour_CIELAB": {"L*": 78, "a*": -1, "b*": 4, "C*": 4}, "sunlight_absorbed_by_an_opaque_piece_percent": 43, "daylight_through_a_10_nm_film_percent": 23, "width_of_hyperbolic_range_eV": 0.0, "absorption_of_a_small_sphere_in_water_um2_per_um3": {"400 to 700 nm": 15, "700 to 1350 nm": 4.8}, "mean_interband_ε2_from_800_to_2500_nm": 41}, "ground_state": {"method": "r²SCAN", "program": "dft", "energy_above_hull_meV_per_atom": 38, "magnetic_order": "none"}, "notes_on_the_results": {"notes": ["The free electrons' plasma energy is 2.06 eV (1.1 across c and 3.2 along c). The plasmon is given for light polarised along c, where the crystal conducts best. That polarisation's ε₁ first rises through zero at 0.68 eV, but with an ε₂ of 36 that is too damped to count as a plasmon. The lowest zero that is sharp, or has little loss, is the plasmon at 16.89 eV.", "Up to 8 eV, the mean ε₂ of the transitions between bands has a local peak of 7.9 at 7.2 eV. For light polarised along c, the ε₂ of the transitions between bands is already over 1 at 0.3 eV, the lowest energy that is looked at, so no onset is given. A clear window, in which it stays under 1 just above the plasmon, is looked for only where the plasmon lies under 5 eV.", "At 633 nm, by axis, ε is 4.1 + 22i across c and −4.5 + 20i along c. Depending on the polarisation, it reflects 52% across c and 58% along c, a contrast of 6 points.", "The absorption of a small sphere of it in water has no strong, clear peak between 0.5 and 5 eV, but rises to 60 μm² per μm³ by 5 eV. The sphere's plasmon needs ε₁ near −3.5 and a small ε₂.", "From 6.02 eV to 7.12 eV, ε₁ is negative for one polarisation and positive for another, and that is the widest of several such stretches. But to count as hyperbolic it has to be larger in size than ε₂ in both, and no such range is 0.05 eV wide. Within that stretch it comes nearest at 6.60 eV, where ε is 1.8 + 6.1i across c and −1.3 + 6.3i along c."]}, "run_times": {"this_property": ["r²SCAN single point with independent-particle optics (9 atoms, 396 k-points, 150 bands, k·p interpolation between the k-points): 81 s on 4 vCPUs (AMD EPYC)."]}}